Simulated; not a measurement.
{"formula": "Ca3Au8Sb", "space_group": "R3m", "property": "optical response and colour of a metal", "method": {"name": "r²SCAN", "program": "dft", "known_error": "In our tests on 21 metals, its reflectance near 633 nm missed the measured one by 4 percentage points in the median, but by 19 to 28 in copper, TiN and AuAl₂, and in an earlier test by 38 in VN."}, "notes": ["The spectrum is that of independent particles, without local fields or spin–orbit coupling. The free electrons' damping isn't calculated, but taken as 0.1 eV. The transitions between bands are smeared by 0.1 eV, and their lifetimes, which would smooth peaks and dips, are left out.", "A reflectance is a flat surface's at normal incidence, and the colour is that of its mirror reflection in daylight. They and ε are means over polarisations. The film is free-standing and has that mean ε, and the sunlight is AM1.5G. The sphere is far smaller than the wavelength, and a value for a range is a mean over photon energy.", "r²SCAN puts the filled d bands of Au too high, so any transitions from them begin too low, in a true metal by some tenths of an eV.", "The lowest plasmon is taken as the first energy at which ε₁ rises through zero with an ε₂ under 2, or under 5 if that zero is sharp. The strongest peak of energy loss can lie far higher. Over 8 eV ε₁ often grazes zero, so the plasmon can be many eV wide, and another zero could have counted. Its energy hasn't been tested against measurement."], "values": {"unscreened_plasma_energy_of_free_electrons_eV": 3.03, "least_unscreened_plasma_energy_over_polarisations_eV": 2.3, "polarisation_of_plasmon_and_onset": "across c", "lowest_plasmon_eV": 9.46, "interband_onset_eV": null, "reflectance_percent": {"450 nm": 54, "550 nm": 55, "633 nm": 61, "650 nm": 62}, "permittivity_at_633_nm": {"ε1": -7.6, "ε2": 17}, "interband_ε2": {"0.5 eV": 78, "0.75 eV": 67, "1 eV": 60, "1.25 eV": 35, "1.5 eV": 28, "2 eV": 16, "3 eV": 9.7, "5 eV": 5.5}, "plasmonic_quality_−ε1/ε2_at_633_nm": 0.44, "colour_CIELAB": {"L*": 80, "a*": 3, "b*": 2, "C*": 4}, "sunlight_absorbed_by_an_opaque_piece_percent": 37, "daylight_through_a_10_nm_film_percent": 29, "width_of_hyperbolic_range_eV": 0.0, "absorption_of_a_small_sphere_in_water_um2_per_um3": {"400 to 700 nm": 20, "700 to 1350 nm": 4.3}, "mean_interband_ε2_from_800_to_2500_nm": 52}, "structure": {"cell": {"a": 5.6, "c": 27.998}, "sites": [["Ca", "3a", 0, 0, 0], ["Ca", "3a", 0, 0, 0.1297], ["Ca", "3a", 0, 0, 0.5161], ["Au", "3a", 0, 0, 0.32], ["Au", "3a", 0, 0, 0.8192], ["Au", "9b", 0.1648, 0.8352, 0.4057], ["Au", "9b", 0.1687, 0.8313, 0.9], ["Sb", "3a", 0, 0, 0.6364]], "relaxed_in": "r²SCAN", "starting_structure": "a calculated one from the Alexandria database"}, "ground_state": {"method": "r²SCAN", "program": "dft", "energy_above_hull_meV_per_atom": 104, "magnetic_order": "none"}, "notes_on_the_results": {"notes": ["The free electrons' plasma energy is 3.03 eV (3.3 across c and 2.3 along c). The plasmon is given for light polarised across c, where the crystal conducts best. That polarisation's ε₁ first rises through zero at 0.33 eV, but with an ε₂ of 101 that is too damped to count as a plasmon. The lowest zero that is sharp, or has little loss, is the plasmon at 9.46 eV.", "Up to 8 eV, the mean ε₂ of the transitions between bands has a local peak of 83 at 0.4 eV. For light polarised across c, the ε₂ of the transitions between bands is already over 1 at 0.3 eV, the lowest energy that is looked at, so no onset is given. A clear window, in which it stays under 1 just above the plasmon, is looked for only where the plasmon lies under 5 eV.", "The absorption of a small sphere of it in water has no strong, clear peak between 0.5 and 5 eV, but rises to 76 μm² per μm³ by 5 eV. The sphere's plasmon needs ε₁ near −3.5 and a small ε₂.", "From 0.86 eV to 0.98 eV, ε₁ is negative for one polarisation and positive for another, and that is the widest of several such stretches. But to count as hyperbolic it has to be larger in size than ε₂ in both, and no such range is 0.05 eV wide. Within that stretch it comes nearest at 0.91 eV, where ε is −7.0 + 70i across c and 6.8 + 66i along c."]}, "run_times": {"this_property": ["r²SCAN single point with independent-particle optics (12 atoms, 256 k-points, 187 bands, k·p interpolation between the k-points): 4.0 min on 4 vCPUs (Intel Xeon)."]}}